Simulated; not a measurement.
{"formula": "Li3NbO4", "space_group": "P2/c", "property": "point defect", "of": {"defect": "Mg on Li's site", "site": ["Li", "2e", 0, 0.6283, 0.25]}, "method": {"name": "HSE06 supercell at one k-point, with the atoms held where r²SCAN left them after a search in PBEsol, and corrected for its size", "program": "VASP 6.6.1, with our DFT code for the band gap and the permittivities, and pydefect 0.10.1 for the correction"}, "notes": ["This Mg has its usual valence at a charge of +1, so at −1 the last electrons may be trapped on the host's atoms beside it, or lie in its own 3s shell. Only the nearest neighbours are listed, so longer bonds may be left out.", "In such a compound of Nb, HSE06's gap may be too wide as well as too narrow, and the levels' depths err with it.", "The remaining notes are on the crystal's structure and ground state.", "In a wide-gap oxide of Ti, V, Nb, Ta, Mo or W, the gap in r²SCAN is typically 0 to 15% below the measured edge of absorption, by our tests."], "values": {"host_band_gap_eV": 5.48, "stable_charges": [1, -1], "further_charges_may_be_stable": true, "transition_levels": [{"charges": "+1/-1", "above_valence_band_eV": 4.5, "below_conduction_band_eV": 0.98}]}, "structure": {"cell": {"a": 5.11, "b": 6.009, "c": 5.109, "beta": 108.78}, "sites": [["Li", "2e", 0, 0.0884, 0.25], ["Li", "2e", 0, 0.6283, 0.25], ["Li", "2f", 0.5, 0.8713, 0.25], ["Nb", "2f", 0.5, 0.3416, 0.25], ["O", "4g", 0.257, 0.136, 0.0172], ["O", "4g", 0.2749, 0.3901, 0.4976]], "relaxed_in": "r²SCAN", "starting_structure": "a calculated one from the Open Quantum Materials Database"}, "ground_state": {"method": "r²SCAN", "program": "our DFT code", "energy_above_hull_meV_per_atom": 6, "magnetic_order": "none"}, "notes_on_the_results": {"notes": ["Charges from +1 to −1 were calculated, in a supercell of 96 atoms whose images lie 9.8 Å apart. There, at one mean-value k-point, away from Γ, VASP relaxed 13 defect structures with PBEsol, and then, with r²SCAN, the best at each charge that the defect held. A relaxation stops, often at its first step in the second functional, once it is predicted to gain under 4 meV more in the first or 8 meV in the second, and that gain is counted. One that runs out of steps may have up to 50 meV left. The size correction (after Kumagai and Oba) uses a static permittivity of 15 to 29 by axis. Of three sites it is on the one that is lowest at a charge of +1, by 0.02 and 0.30 eV in PBEsol. Its other charges were started only there, and on another site its levels may differ.", "VASP then ran HSE06 on four of the defect's structures and on the perfect cell, with the atoms held. Those are the states that were stable in r²SCAN or might become so, and the hybrid hasn't tested any other charge. The valence-band top is the perfect cell's highest level, moved by r²SCAN's step from its k-point to the true top, and the gap of 5.5 eV is HSE06's by our DFT code.", "As the Fermi level rises through the gap, the defect's charge goes from +1 to −1. (+1/−1) lies 4.50 eV above the valence-band top and 0.98 eV below the conduction-band bottom. It takes more than one electron at once, but there the charge 0 lies 0.05 eV higher, so near that a negative U isn't shown.", "Counting from the valence-band top, the study from r²SCAN's energies, in the same gap, has (+1/0) at 4.37 eV; (0/−1) unsettled at 4.72 eV. That study's energy at a charge of 0 isn't plain r²SCAN's, whose self-interaction tends to spread a carrier. The trapped electron's energy is taken from its orbital, as calculated in the same structure without that carrier.", "At a charge of +1, it has 6 O at 2.06 to 2.13 Å, where Li had 6 O at 2.11 to 2.19 Å. At a charge of −1, it has 6 O at 1.99 to 2.14 Å, where Li had 6 O at 2.11 to 2.19 Å.", "With self-interaction taken out, the study in r²SCAN traps an electron 1.11 eV from the conduction-band bottom, at a charge of 0. Methods can differ by half an eV or more on such a carrier, even on one structure.", "The remaining notes are on the crystal's structure and ground state.", "The crystal lies 6 meV per atom above another structure of this formula, a measured one (COD 2009724) in space group I-43m."], "on_the_method": {"known_error": "Twenty donors' levels were 0.13 eV from measured ones on average, but the eight deeper than 0.1 eV were 0.3 off and the worst 1.2."}}, "run_times": {"this_property": ["Our DFT code, r²SCAN single point (16 atoms, 60 k-points): 5 s on 4 vCPUs (Intel Xeon).", "Our DFT code, HSE06 single point with band energies (16 atoms, 45 k-points, bands at 6 k-points): 29 s on 16 vCPUs (AMD EPYC).", "Our DFT code, r²SCAN single point with band energies (16 atoms, 144 k-points, bands at 4 k-points): 9 s on 4 vCPUs (Intel Xeon).", "Our DFT code, r²SCAN DFPT Γ-point phonons, permittivity and Born charges with their ground state (16 atoms, 60 k-points, further k-points of its own for the field's response): 24 s on 16 vCPUs (AMD EPYC).", "pydefect, finite-size charge corrections, 21 runs: 2 to 4 s each on 4 vCPUs, summing to 69 s.", "Its runs, timed or not, include those on the perfect crystal, and the semilocal search for the defect's structures."]}}